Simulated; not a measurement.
{"formula": "InGaSb2", "space_group": "R3m", "property": "quasiparticle band gap", "method": {"name": "G₀W₀ from HSE06, without phonons or spin–orbit coupling", "program": "dft"}, "notes": ["Spin–orbit coupling on In and Sb can narrow the gap by tenths of an eV or more where their p or d states form a band edge, above all a degenerate one.", "The DFT code gives the quasiparticle levels, and our own scripts extrapolate them in plane waves and k-points and interpolate them onto a denser mesh of k-points."], "caution": "Some of these results are doubtful; see the notes after them.", "structure": {"cell": {"a": 4.463, "c": 21.955}, "sites": [["In", "3a", 0, 0, 0], ["Ga", "3a", 0, 0, 0.4992], ["Sb", "3a", 0, 0, 0.1284], ["Sb", "3a", 0, 0, 0.6195]], "relaxed_in": "r²SCAN+rVV10", "starting_structure": "a calculated one from the Alexandria database"}, "values": {"band_gap_eV": 0.22, "gap_type": "direct", "valence_top_at": "Γ", "conduction_bottom_at": "Γ", "least_direct_gap_eV": 0.22, "numerical_error_eV": 0.06, "quasiparticle_weight_at_valence_top": 0.75, "quasiparticle_weight_at_conduction_bottom": 0.75, "gap_between_the_same_states_in_HSE06_eV": 0.15, "gap_between_the_same_states_with_bare_exchange_eV": 3.9, "band_gap_with_spin_orbit_eV": null}, "measured": ["Measured on Ga0.5In0.5Sb (alloy, F-43m): band gap 0.34 eV.", "Measured on Ga0.5In0.5Sb (alloy, F-43m): band gap 0.43 eV."], "ground_state": {"method": "r²SCAN+rVV10", "program": "dft", "energy_above_hull_meV_per_atom": 24, "band_gap_eV": 0.0, "band_gap_with_spin_orbit_eV": 0.0, "magnetic_order": "none"}, "notes_on_the_results": {"notes": ["On 128 k-points, with the screening and the empty bands cut off at 100 eV, G₀W₀'s gap is an unconverged 0.27 eV. Extrapolating the mesh, from 64 and 128 points, changes that by +0.02 eV. Extrapolating the basis, by runs with harder PAW files and cutoffs of up to 400 eV on a coarser mesh, and by a remainder that is fitted to higher cutoffs in small cells, changes it by −0.08 eV. The numerical error is about ±0.06 eV, mostly from the basis.", "A gap as narrow as HSE06's screens too strongly, and one step of GW from it is unreliable.", "The gap with spin–orbit coupling isn't given. The coupling's effect is taken from r²SCAN's band edges, and without a hybrid the crystal has hardly any gap.", "The remaining notes are on the crystal's structure and ground state.", "Another structure of this formula, one from Alexandria in space group I-42d, lies 18 meV per atom below the crystal.", "The ground state's bands, in r²SCAN+rVV10, touch or overlap only slightly, and that functional can close a real gap."], "on_the_method": {"known_error": "We have no test from so narrow a gap in HSE06, and in our tests on six crystals whose gaps in r²SCAN are too narrow to start from, G₀W₀ from HSE06 without spin–orbit coupling was 0.1 to 0.5 eV wider than the measured gap."}}, "run_times": {"this_property": ["G₀W₀@HSE06 quasiparticle energies with their ground state, 2 runs (4 atoms, 315 bands, 100 eV screening cutoff): 12 s (4 k-points) and 54 s (64 k-points) on 4 vCPUs (AMD EPYC).", "G₀W₀@HSE06 quasiparticle energies with their ground state, 4 runs (4 atoms): from 13 s (4 k-points, 649 bands, 165 eV screening cutoff) to 39 s (4 k-points, 2,335 bands, 400 eV screening cutoff) on 16 vCPUs (AMD EPYC), summing to 99 s.", "r²SCAN single point, 2 runs (4 atoms): 7 s (108 k-points) and 20 s (1,728 k-points) on 4 vCPUs (AMD EPYC).", "r²SCAN single point with band energies, 2 runs (4 atoms, 392 k-points): 7 s (bands at 3 k-points) and 15 s (bands at 180 k-points) on 4 vCPUs (AMD EPYC).", "r²SCAN single point with band energies (4 atoms, 392 k-points, bands at 663 k-points): 11 s on 16 vCPUs (AMD EPYC).", "Together these used 37 vCPU-minutes."]}}